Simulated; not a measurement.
{"formula": "C8H8N2", "space_group": "P2_12_12_1", "property": "effective masses", "method": {"name": "r²SCAN+rVV10 without spin–orbit coupling or phonons, as the bare bands' conductivity masses, averaged over each edge's carriers at 300 K", "program": "The DFT code and BoltzTraP2 26.3.1"}, "notes": ["A carrier's mass is the harmonic mean over directions.", "The distance to the next band is the least at one k-point, among the states within 0.1 eV of the edge.", "The remaining notes are on the crystal's structure and ground state.", "In a crystal of molecules, the gap in r²SCAN+rVV10 was typically 35 to 45% narrower than by G₀W₀ in our tests."], "caution": "Some of these results are doubtful; see the notes after them.", "structure": {"cell": {"a": 5.156, "b": 10.479, "c": 11.849}, "sites": [["C", "4a", -0.0037, 0.0328, 0.1587], ["C", "4a", 0.0135, 0.0632, 0.2723], ["C", "4a", 0.0546, 0.2213, 0.7149], ["C", "4a", 0.1112, 0.8009, 0.7209], ["C", "4a", 0.1325, 0.8357, 0.607], ["C", "4a", 0.1618, 0.5065, 0.1404], ["C", "4a", 0.1699, 0.0819, 0.0775], ["C", "4a", 0.2126, 0.1487, 0.3009], ["H", "4a", -0.0016, 0.7985, 0.5447], ["H", "4a", 0.093, 0.4122, 0.1143], ["H", "4a", 0.1567, 0.4684, 0.3684], ["H", "4a", 0.1464, 0.0531, -0.0098], ["H", "4a", 0.2183, 0.1645, 0.7417], ["H", "4a", 0.1831, 0.1935, 0.4787], ["H", "4a", 0.1435, 0.5066, 0.6745], ["H", "4a", 0.1739, 0.5658, 0.0649], ["N", "4a", 0.0133, 0.722, 0.8929], ["N", "4a", 0.2185, 0.8019, 0.9028]], "relaxed_in": "r²SCAN+rVV10", "starting_structure": "a measured one from the Crystallography Open Database"}, "values": {"electron_mass_mₑ": 2.1, "electron_masses_by_direction_mₑ": {"along a": 1.1, "along c": 3.6, "along b": 3.9}, "electron_density_of_states_mass_mₑ": 2.2, "effective_density_of_conduction_states_at_300_K_per_cm3": 8.4e+19, "conduction_bottom_at": "Γ", "distance_to_the_next_conduction_band_eV": 0.0, "hole_mass_mₑ": 7.0, "hole_masses_by_direction_mₑ": {"along a": 5.7, "along c": 6.9, "along b": 9.2}, "hole_density_of_states_mass_mₑ": 6.6, "effective_density_of_valence_states_at_300_K_per_cm3": 4.2e+20, "valence_top_at": "Γ", "distance_to_the_next_valence_band_eV": 0.0}, "ground_state": {"method": "r²SCAN+rVV10", "program": "dft", "energy_above_hull_meV_per_atom": 180, "magnetic_order": "none"}, "notes_on_the_results": {"notes": ["The remaining notes are on the crystal's structure and ground state.", "Its volume ends 9% smaller than in the measured structure from which it began. The calculation leaves out thermal and zero-point expansion."], "on_the_method": {"known_error": "We have no test on crystals of molecules or on bands as narrow as its holes', whose masses depend strongly on the functional, and whose real carriers often hop as small polarons."}}, "run_times": {"this_property": ["r²SCAN+rVV10 single point with band energies, 5 runs (72 atoms, 16 k-points): from 24 s (bands at 24 k-points) to 2.5 min (bands at 320 k-points) on 16 vCPUs, summing to 5.6 min.", "BoltzTraP2, band interpolation and Boltzmann transport (72 atoms, 8 bands, 296 irreducible k-points): 3 s on 4 vCPUs (AMD EPYC).", "Together these used 89 vCPU-minutes."]}}